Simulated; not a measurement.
{"material": "TaPt₂ on Ge(111)", "family": "metallic compounds on silicon and germanium", "design": {"semiconductor": "Ge", "face": "(111)", "contact": "TaPt2"}, "name": "TaPt₂ on Ge(111)", "semiconductor": "Ge", "semiconductor_face": "(111)", "contact": "TaPt2", "contact_structure": "relaxed from COD 1523693", "contact_space_group": "Cmcm", "spin": "none, so any magnetic order is left out", "terminating_element": null, "segregated_element": null, "method": "Periodic cells of alternating semiconductor and contact, each with two interfaces and its own orientation of the contact, which takes the strain. The learned potential PET-MAD chose each cell's endings and arrangement. Our DFT code then relaxed all but the semiconductor's middle in r²SCAN (PAW, 480 eV). A barrier joins r²SCAN's Fermi level to the bulk's HSE06 band edges through the electrostatic potential in that middle, with spin–orbit coupling in the valence edge. It and the interface energy are means of the cell's two interfaces. The interface energy is against the bulk semiconductor and the strained contact, whose strain energy is the learned potential's, at the chemical potentials given, which are in the middle of any range that is left free, and against the pure element for any added atoms. That with no reservoir has each cell at the potentials that favour it least, of those that the two crystals allow. A relaxation has settled once its forces are under 0.12 eV/Å and the next step promises under 0.03 eV, or once they are under 0.35 eV/Å and two steps have gained under 0.03 eV.", "check_against_measurements": {"summary": "This method failed its comparison with measurements on such contacts. Against published barriers of 12 compound contacts on Si and Ge, half of them sputtered nitrides and most with one reading, it was 0.30 eV off (root mean square). The difference between two contacts was 0.36 eV off, which is worse than the 0.26 eV of predicting none, and had the right sign in only 7 of 18 pairs that differ by 0.2 eV or more. Three of the nitrides, including the worst miss, had an amorphous layer at the interface, which the calculation lacks, but it fails without them too. SiGe and interface energies are unchecked. So these values are this method's, and aren't known to be a real contact's.", "properties": {}}, "known_limit": "In the comparison with measurements, six of the seven contacts on Ge whose electron barriers were calculated under 0.35 eV measure 0.49 to 0.60 eV. So a low calculated electron barrier on Ge, or a high one for holes, is probably not a real contact's.", "notes": ["every interface is clean and at 0 K; the search lets the outer 3 to 4 Å of each crystal mix, which for a reactive metal can take up most or all of the contact, as that may be only 11 Å thick", "the search is short and can miss the lowest arrangement, and the barriers have no image lowering or band bending", "the k-mesh is shifted to leave out the zone's centre, so states at a band's very edge aren't sampled; a negative barrier means that the Fermi level lies in the band, and its size is rough", "VASP supplied the band edges' small steps from the k-mesh to the true extrema, and the spin–orbit shift"], "caution": "Some of these results are doubtful; see the notes after them.", "electron_barrier_eV": 0.63, "hole_barrier_eV": 0.02, "hse06_band_gap_eV": 0.65, "interface_energy_J_per_m2": 0.76, "interface_energy_with_no_reservoir_J_per_m2": 1.49, "values_are": "means over the cells", "cells_without_a_result": 0, "barrier_standard_error_eV": 0.15, "barrier_standard_error_is": "from the difference between a cell's two interfaces", "chemical_potentials_against_the_elements_eV": {"Ge": 0.0, "Ta": -1.23, "Pt": -0.61}, "cells": [{"contact_face": "(100)", "contact_strains_percent": [2.7, -1.3], "area_angstrom2": 69.7, "formula": "Ge75Pt49Ta18", "electron_barrier_eV": 0.69, "hole_barrier_eV": -0.04, "interface_energy_J_per_m2": 0.78, "rough_electron_barriers_at_the_semiconductors_upper_and_lower_faces_from_the_field_in_its_middle_eV": [0.3, 1.08], "k_mesh": [4, 4, 1], "largest_force_eV_per_angstrom": 0.102, "relaxation_settled": true, "thickest_mixed_layer_angstrom": 2.7, "contact_atoms": 67, "contact_atoms_over_3.6_angstrom_from_the_semiconductors": 40, "structure_from_the_learned_potential": {"lattice_angstrom": [[0.0, 6.951, 0.0], [-10.033, -3.476, 0.0], [-0.007, -1.629, 39.487]], "species": ["Ta", "Ta", "Ta", "Ta", "Ta", "Ta", "Pt", "Pt", "Pt", "Pt", "Pt", "Pt", "Pt", "Ge", "Ge", "Pt", "Pt", "Pt", "Ge", "Ge", "Ge", "Ge", "Ge", "Pt", "Pt", "Pt", "Ge", "Ge", "Ge", "Ge", "Ge", "Ge", "Ge", "Ge", "Ge", "Ge", "Ge", "Ge", "Ge", "Ge", "Ge", "Ge", "Ge", "Ge", "Ge", "Ge", "Ge", "Ge", "Ge", "Ge", "Ge", "Ge", "Ge", "Ge", "Ge", "Ge", "Ge", "Ge", "Ge", "Ge", "Ge", "Ge", "Ge", "Ge", "Ge", "Ge", "Ge", "Ge", "Ge", "Ge", "Ge", "Ge", "Ge", "Ge", "Ge", "Ge", "Ge", "Ge", "Ge", "Ge", "Ge", "Ge", "Ge", "Ge", "Ge", "Ge", "Ge", "Ge", "Ge", "Ge", "Ge", "Ge", "Ge", "Ge", "Pt", "Pt", "Pt", "Pt", "Pt", "Pt", "Pt", "Pt", "Pt", "Pt", "Pt", "Pt", "Ta", "Ta", "Ta", "Ta", "Ta", "Ta", "Pt", "Pt", "Pt", "Pt", "Pt", "Pt", "Pt", "Pt", "Pt", "Pt", "Pt", "Pt", "Ta", "Ta", "Ta", "Ta", "Ta", "Ta", "Pt", "Pt", "Pt", "Pt", "Pt", "Pt", "Pt", "Pt", "Pt", "Pt", "Pt", "Pt"], "cartesian_positions_angstrom": [[-1.312, -0.095, -16.315], [-4.606, 3.4, -16.331], [-8.013, -0.1, -16.257], [-4.846, 0.05, -16.17], [-1.439, 3.497, -16.087], [-8.097, 3.508, -16.063], [-6.122, -1.979, -14.764], [-3.191, 5.446, -14.751], [0.03, 1.654, -14.702], [-9.794, 1.722, -14.719], [-6.196, 1.959, -14.713], [-3.097, 1.559, -14.652], [-7.909, -0.118, -13.732], [-1.482, -0.189, -13.552], [-4.214, 3.581, -13.507], [-8.083, 3.522, -13.207], [-1.45, 3.446, -13.082], [-4.935, 0.044, -12.952], [-9.525, 1.632, -12.175], [-9.707, -1.625, -12.086], [-6.573, -1.73, -12.065], [-6.506, 1.788, -12.051], [-3.058, 1.652, -11.823], [-1.06, -0.101, -11.137], [-4.928, 3.542, -11.113], [-8.067, 0.017, -11.022], [-2.164, 4.368, -10.888], [-3.93, -0.827, -10.88], [-0.078, 6.926, -8.813], [-5.915, 3.457, -8.787], [-8.035, -0.015, -8.618], [-1.98, 3.538, -8.542], [-4.059, -0.037, -8.526], [-8.021, -2.377, -7.898], [-1.998, 1.155, -7.825], [-6.052, 1.183, -7.799], [-10.0, 1.203, -7.766], [-4.03, 4.609, -7.712], [-8.027, -2.317, -5.325], [-4.013, 4.634, -5.325], [-6.02, 1.158, -5.325], [0.0, 4.634, -5.325], [-2.007, 1.158, -5.325], [-6.02, -1.158, -4.506], [-2.007, 5.793, -4.506], [-4.013, 2.317, -4.506], [-8.027, 2.317, -4.506], [0.0, 2.317, -4.506], [-6.02, -1.158, -2.048], [-2.007, 5.793, -2.048], [-4.013, 2.317, -2.048], [-8.027, 2.317, -2.048], [0.0, 2.317, -2.048], [-4.013, 0.0, -1.229], [0.0, 6.951, -1.229], [-2.007, 3.476, -1.229], [-6.02, 3.476, -1.229], [-8.027, 0.0, -1.229], [-4.013, 0.0, 1.229], [0.0, 6.951, 1.229], [-2.007, 3.476, 1.229], [-6.02, 3.476, 1.229], [-8.027, 0.0, 1.229], [-2.007, 1.158, 2.048], [-8.027, -2.317, 2.048], [0.0, 4.634, 2.048], [-4.013, 4.634, 2.048], [-6.02, 1.158, 2.048], [-2.007, 1.158, 4.506], [-8.027, -2.317, 4.506], [0.0, 4.634, 4.506], [-4.013, 4.634, 4.506], [-6.02, 1.158, 4.506], [0.0, 2.317, 5.325], [-6.02, -1.158, 5.325], [-8.027, 2.317, 5.325], [-2.007, 5.793, 5.325], [-4.013, 2.317, 5.325], [-1.972, 5.802, 7.76], [-4.052, 2.312, 7.769], [-8.039, 2.326, 7.786], [-6.006, -1.136, 7.821], [-0.017, 2.373, 7.828], [-10.017, -3.433, 8.59], [-6.056, 3.482, 8.593], [-3.919, 0.008, 8.637], [-2.125, 3.511, 8.658], [-8.007, 0.054, 8.789], [-3.078, 0.02, 11.062], [-3.068, 3.689, 11.062], [-9.868, -3.277, 11.078], [-6.31, 3.481, 11.079], [-9.629, 0.036, 11.105], [-6.564, 0.211, 11.098], [-4.87, -1.563, 11.983], [-1.507, 1.899, 11.995], [-1.297, 5.265, 12.007], [-4.646, 1.78, 12.014], [-7.993, -1.796, 12.037], [-8.197, 2.008, 12.088], [-9.638, -0.003, 13.627], [-3.161, 3.697, 13.629], [-6.557, 0.196, 13.626], [-2.997, -0.013, 13.638], [-9.916, -3.254, 13.674], [-6.264, 3.478, 13.669], [-8.159, 1.923, 14.991], [-4.686, 1.749, 14.982], [-8.035, -1.719, 14.991], [-4.816, -1.55, 14.991], [-1.34, 5.23, 14.988], [-1.477, 1.932, 14.992], [-9.894, -3.255, 16.352], [-6.543, 0.224, 16.332], [-3.216, 3.693, 16.33], [-9.645, -0.014, 16.336], [-6.299, 3.455, 16.348], [-2.936, -0.013, 16.335], [-8.221, 1.95, 17.8], [-4.874, -1.517, 17.792], [-1.534, 1.96, 17.801], [-7.965, -1.746, 17.77], [-4.614, 1.72, 17.774], [-1.286, 5.194, 17.778], [-9.826, -3.288, 19.152], [-6.49, 0.186, 19.144], [-3.14, 3.657, 19.147], [-6.365, 3.491, 19.148], [-3.015, 0.014, 19.148], [-9.709, 0.013, 19.152], [-8.243, 1.944, 20.53], [-4.884, -1.522, 20.525], [-1.529, 1.938, 20.539], [-7.967, -1.733, 20.475], [-4.637, 1.728, 20.488], [-1.255, 5.221, 20.493], [-6.564, 0.222, 22.014], [-3.177, 3.708, 21.974], [-9.859, -3.238, 22.029], [-6.342, 3.457, 21.984], [-2.968, -0.023, 22.014], [-9.649, -0.02, 22.02]]}, "structure_relaxed_in_r2scan": {"lattice_angstrom": [[0.0, 6.951, 0.0], [-10.033, -3.476, 0.0], [0.159, -1.517, 39.445]], "species": ["Ta", "Ta", "Ta", "Ta", "Ta", "Ta", "Pt", "Pt", "Pt", "Pt", "Pt", "Pt", "Pt", "Ge", "Ge", "Pt", "Pt", "Pt", "Ge", "Ge", "Ge", "Ge", "Ge", "Pt", "Pt", "Pt", "Ge", "Ge", "Ge", "Ge", "Ge", "Ge", "Ge", "Ge", "Ge", "Ge", "Ge", "Ge", "Ge", "Ge", "Ge", "Ge", "Ge", "Ge", "Ge", "Ge", "Ge", "Ge", "Ge", "Ge", "Ge", "Ge", "Ge", "Ge", "Ge", "Ge", "Ge", "Ge", "Ge", "Ge", "Ge", "Ge", "Ge", "Ge", "Ge", "Ge", "Ge", "Ge", "Ge", "Ge", "Ge", "Ge", "Ge", "Ge", "Ge", "Ge", "Ge", "Ge", "Ge", "Ge", "Ge", "Ge", "Ge", "Ge", "Ge", "Ge", "Ge", "Ge", "Ge", "Ge", "Ge", "Ge", "Ge", "Ge", "Pt", "Pt", "Pt", "Pt", "Pt", "Pt", "Pt", "Pt", "Pt", "Pt", "Pt", "Pt", "Ta", "Ta", "Ta", "Ta", "Ta", "Ta", "Pt", "Pt", "Pt", "Pt", "Pt", "Pt", "Pt", "Pt", "Pt", "Pt", "Pt", "Pt", "Ta", "Ta", "Ta", "Ta", "Ta", "Ta", "Pt", "Pt", "Pt", "Pt", "Pt", "Pt", "Pt", "Pt", "Pt", "Pt", "Pt", "Pt"], "cartesian_positions_angstrom": [[-1.505, 0.012, -16.288], [-4.838, 3.507, -16.285], [-8.191, -0.004, -16.24], [-4.884, -0.097, -16.148], [-1.507, 3.362, -16.141], [-8.204, 3.358, -16.119], [-6.582, -1.901, -14.774], [-3.073, 5.173, -14.807], [0.101, 1.594, -14.706], [-10.08, 1.731, -14.766], [-6.259, 1.813, -14.718], [-3.304, 1.57, -14.61], [-8.144, 0.072, -13.654], [-1.666, -0.092, -13.518], [-4.656, 3.666, -13.571], [-8.212, 3.266, -13.191], [-1.535, 3.378, -13.071], [-5.001, -0.21, -13.004], [-9.766, 1.444, -12.141], [-9.746, -1.687, -12.169], [-6.784, -1.798, -12.139], [-6.58, 1.529, -12.05], [-3.346, 1.884, -11.978], [-0.931, -0.111, -11.126], [-5.217, 3.42, -11.138], [-8.197, -0.126, -10.9], [-2.458, 4.26, -10.88], [-3.565, -0.44, -10.908], [-0.064, 6.954, -8.785], [-5.949, 3.499, -8.759], [-8.03, 0.011, -8.528], [-2.002, 3.537, -8.541], [-4.046, 0.009, -8.513], [-8.031, -2.368, -7.869], [-1.996, 1.165, -7.807], [-6.043, 1.225, -7.789], [-10.027, 1.219, -7.772], [-4.034, 4.632, -7.73], [-8.027, -2.317, -5.325], [-4.013, 4.634, -5.325], [-6.02, 1.158, -5.325], [0.0, 4.634, -5.325], [-2.007, 1.158, -5.325], [-6.02, -1.158, -4.506], [-2.007, 5.793, -4.506], [-4.013, 2.317, -4.506], [-8.027, 2.317, -4.506], [0.0, 2.317, -4.506], [-6.02, -1.158, -2.048], [-2.007, 5.793, -2.048], [-4.013, 2.317, -2.048], [-8.027, 2.317, -2.048], [0.0, 2.317, -2.048], [-4.013, 0.0, -1.229], [0.0, 6.951, -1.229], [-2.007, 3.476, -1.229], [-6.02, 3.476, -1.229], [-8.027, 0.0, -1.229], [-4.013, 0.0, 1.229], [0.0, 6.951, 1.229], [-2.007, 3.476, 1.229], [-6.02, 3.476, 1.229], [-8.027, 0.0, 1.229], [-2.007, 1.158, 2.048], [-8.027, -2.317, 2.048], [0.0, 4.634, 2.048], [-4.013, 4.634, 2.048], [-6.02, 1.158, 2.048], [-2.007, 1.158, 4.506], [-8.027, -2.317, 4.506], [0.0, 4.634, 4.506], [-4.013, 4.634, 4.506], [-6.02, 1.158, 4.506], [0.0, 2.317, 5.325], [-6.02, -1.158, 5.325], [-8.027, 2.317, 5.325], [-2.007, 5.793, 5.325], [-4.013, 2.317, 5.325], [-1.97, 5.839, 7.778], [-4.036, 2.338, 7.794], [-8.034, 2.309, 7.783], [-6.024, -1.128, 7.828], [-0.012, 2.382, 7.8], [-9.981, -3.41, 8.576], [-6.064, 3.483, 8.581], [-3.947, 0.021, 8.629], [-2.077, 3.533, 8.622], [-8.034, 0.029, 8.778], [-3.168, -0.017, 11.044], [-2.876, 3.831, 11.036], [-9.663, -3.126, 11.048], [-6.414, 3.425, 11.059], [-9.765, 0.011, 11.028], [-6.333, 0.399, 11.029], [-4.868, -1.69, 11.951], [-1.538, 1.769, 11.94], [-1.17, 5.488, 11.984], [-4.493, 2.019, 11.999], [-7.858, -1.56, 11.956], [-8.226, 1.882, 12.051], [-9.756, 0.03, 13.551], [-2.877, 3.741, 13.577], [-6.339, 0.229, 13.553], [-3.157, 0.051, 13.582], [-9.696, -3.176, 13.617], [-6.375, 3.534, 13.61], [-8.071, 1.853, 14.936], [-4.654, 1.941, 14.941], [-8.004, -1.527, 14.937], [-4.732, -1.626, 14.947], [-1.312, 5.435, 14.943], [-1.391, 1.87, 14.959], [-9.61, -3.319, 16.308], [-6.264, 0.188, 16.266], [-2.988, 3.658, 16.274], [-9.804, 0.165, 16.261], [-6.479, 3.612, 16.301], [-3.063, 0.155, 16.287], [-8.055, 1.809, 17.751], [-4.709, -1.642, 17.737], [-1.352, 1.857, 17.739], [-8.029, -1.48, 17.7], [-4.673, 1.974, 17.727], [-1.362, 5.427, 17.726], [-9.66, -3.311, 19.096], [-6.331, 0.158, 19.107], [-2.985, 3.639, 19.108], [-6.405, 3.638, 19.101], [-3.063, 0.161, 19.102], [-9.754, 0.162, 19.107], [-8.032, 1.817, 20.495], [-4.681, -1.624, 20.491], [-1.374, 1.766, 20.495], [-8.051, -1.515, 20.418], [-4.714, 1.953, 20.466], [-1.323, 5.481, 20.462], [-6.326, 0.128, 21.966], [-2.927, 3.644, 21.903], [-9.578, -3.309, 21.975], [-6.449, 3.662, 21.935], [-3.104, 0.161, 22.022], [-9.806, 0.122, 21.935]]}}, {"contact_face": "(110)", "contact_strains_percent": [2.4, -1.9], "area_angstrom2": 69.7, "formula": "Ge70Pt45Ta18", "electron_barrier_eV": 0.58, "hole_barrier_eV": 0.07, "interface_energy_J_per_m2": 0.78, "rough_electron_barriers_at_the_semiconductors_upper_and_lower_faces_from_the_field_in_its_middle_eV": [0.69, 0.48], "depth_of_the_deepest_atom_whose_bonding_differs_from_the_bulks_angstrom": 4.0, "k_mesh": [4, 4, 1], "largest_force_eV_per_angstrom": 0.051, "relaxation_settled": true, "thickest_mixed_layer_angstrom": 1.2, "contact_atoms": 63, "contact_atoms_over_3.6_angstrom_from_the_semiconductors": 35, "structure_from_the_learned_potential": {"lattice_angstrom": [[0.0, 6.951, 0.0], [-10.033, -3.476, 0.0], [2.189, -1.503, 37.255]], "species": ["Pt", "Pt", "Pt", "Pt", "Pt", "Pt", "Ta", "Ta", "Ta", "Pt", "Pt", "Pt", "Pt", "Ge", "Ge", "Pt", "Pt", "Ge", "Pt", "Ge", "Ge", "Pt", "Ge", "Ge", "Ge", "Ge", "Ge", "Ge", "Ge", "Ge", "Ge", "Ge", "Ge", "Ge", "Ge", "Ge", "Ge", "Ge", "Ge", "Ge", "Ge", "Ge", "Ge", "Ge", "Ge", "Ge", "Ge", "Ge", "Ge", "Ge", "Ge", "Ge", "Ge", "Ge", "Ge", "Ge", "Ge", "Ge", "Ge", "Ge", "Ge", "Ge", "Ge", "Ge", "Ge", "Ge", "Ge", "Ge", "Ge", "Ge", "Ge", "Ge", "Ge", "Ge", "Ge", "Ge", "Ge", "Ge", "Ge", "Ge", "Ge", "Ge", "Pt", "Ge", "Pt", "Ge", "Pt", "Pt", "Ge", "Ge", "Ge", "Pt", "Pt", "Pt", "Ta", "Ta", "Ta", "Pt", "Pt", "Pt", "Pt", "Pt", "Pt", "Ta", "Ta", "Ta", "Pt", "Pt", "Pt", "Pt", "Pt", "Pt", "Ta", "Ta", "Ta", "Pt", "Pt", "Pt", "Pt", "Pt", "Pt", "Ta", "Ta", "Ta", "Pt", "Pt", "Pt", "Pt", "Pt", "Pt", "Ta", "Ta", "Ta"], "cartesian_positions_angstrom": [[-9.837, 0.83, -14.734], [-6.5, 4.348, -14.53], [-3.15, 0.872, -14.554], [-0.433, 1.568, -14.383], [-3.774, 5.032, -14.409], [-7.12, 1.65, -14.304], [-8.065, -0.789, -13.449], [-1.362, 6.087, -13.4], [-4.713, 2.571, -13.309], [-5.406, -0.08, -12.925], [-2.027, 3.469, -12.939], [-8.852, 3.744, -12.629], [-9.678, 1.054, -11.914], [-7.307, 1.96, -11.83], [-3.892, 5.055, -11.867], [-6.178, 4.206, -11.496], [-2.879, 0.254, -11.346], [-9.627, -1.28, -11.088], [-7.265, -0.307, -10.87], [-0.559, 6.636, -10.79], [-2.675, 2.647, -10.753], [-5.074, 1.757, -10.637], [-5.969, 3.603, -8.964], [-3.929, 0.1, -8.858], [-7.993, -0.022, -8.57], [-2.067, 3.481, -8.515], [-10.047, 3.468, -8.437], [-5.986, 1.251, -7.876], [-4.068, 4.734, -7.849], [-7.964, -2.351, -7.804], [-10.029, 1.12, -7.784], [-2.037, 1.173, -7.709], [-8.027, -2.317, -5.325], [-4.013, 4.634, -5.325], [-6.02, 1.158, -5.325], [0.0, 4.634, -5.325], [-2.007, 1.158, -5.325], [-6.02, -1.158, -4.506], [-2.007, 5.793, -4.506], [-4.013, 2.317, -4.506], [-8.027, 2.317, -4.506], [0.0, 2.317, -4.506], [-6.02, -1.158, -2.048], [-2.007, 5.793, -2.048], [-4.013, 2.317, -2.048], [-8.027, 2.317, -2.048], [0.0, 2.317, -2.048], [-4.013, 0.0, -1.229], [0.0, 6.951, -1.229], [-2.007, 3.476, -1.229], [-6.02, 3.476, -1.229], [-8.027, 0.0, -1.229], [-4.013, 0.0, 1.229], [0.0, 6.951, 1.229], [-2.007, 3.476, 1.229], [-6.02, 3.476, 1.229], [-8.027, 0.0, 1.229], [-2.007, 1.158, 2.048], [-8.027, -2.317, 2.048], [0.0, 4.634, 2.048], [-4.013, 4.634, 2.048], [-6.02, 1.158, 2.048], [-2.007, 1.158, 4.506], [-8.027, -2.317, 4.506], [0.0, 4.634, 4.506], [-4.013, 4.634, 4.506], [-6.02, 1.158, 4.506], [0.0, 2.317, 5.325], [-6.02, -1.158, 5.325], [-8.027, 2.317, 5.325], [-2.007, 5.793, 5.325], [-4.013, 2.317, 5.325], [-5.998, -1.081, 7.724], [-8.041, 2.3, 7.744], [-3.926, 2.263, 7.845], [0.007, 2.365, 7.837], [-2.0, 5.732, 7.882], [-5.996, 3.512, 8.305], [-7.98, 0.019, 8.641], [-10.017, -3.438, 8.635], [-4.03, -0.072, 8.777], [-1.966, 3.419, 8.945], [-0.932, 1.051, 10.675], [-6.298, 3.065, 10.637], [-7.191, 0.799, 10.885], [-4.942, -0.277, 11.248], [-1.877, 3.525, 11.467], [-8.585, 3.277, 11.752], [-1.042, 5.824, 11.683], [-4.099, 2.657, 11.68], [-8.032, -1.267, 11.739], [-5.948, -2.421, 12.667], [-2.912, 0.709, 12.694], [-9.466, 0.743, 12.79], [-0.229, 1.579, 13.256], [-3.451, 5.105, 13.258], [-6.88, 1.666, 13.358], [-4.489, 2.64, 14.195], [-7.781, -0.837, 14.257], [-1.111, 6.152, 14.237], [-5.096, -0.11, 14.528], [-1.734, 3.368, 14.466], [-8.44, 3.383, 14.589], [-6.036, 4.396, 15.546], [-9.388, 0.911, 15.545], [-2.714, 0.928, 15.535], [-3.435, 5.164, 15.92], [-6.796, 1.697, 16.013], [-0.117, 1.724, 15.96], [-7.715, -0.795, 17.025], [-1.027, 6.159, 17.021], [-4.352, 2.684, 17.009], [-5.107, -0.016, 17.424], [-8.461, 3.462, 17.432], [-1.764, 3.458, 17.408], [-6.052, 4.471, 18.345], [-9.4, 1.009, 18.366], [-2.712, 0.999, 18.37], [-6.686, 1.721, 18.82], [-0.002, 1.734, 18.777], [-3.348, 5.209, 18.758], [-7.626, -0.733, 19.715], [-0.966, 6.218, 19.728], [-4.29, 2.743, 19.721], [-5.022, 0.048, 20.143], [-8.389, 3.516, 20.115], [-1.702, 3.526, 20.099], [-9.32, 1.035, 21.187], [-2.619, 1.032, 21.231], [-5.916, 4.468, 21.152], [-6.701, 1.819, 21.626], [-0.019, 1.786, 21.557], [-3.353, 5.294, 21.602]]}, "structure_relaxed_in_r2scan": {"lattice_angstrom": [[0.0, 6.951, 0.0], [-10.033, -3.476, 0.0], [2.24, -1.586, 37.168]], "species": ["Pt", "Pt", "Pt", "Pt", "Pt", "Pt", "Ta", "Ta", "Ta", "Pt", "Pt", "Pt", "Pt", "Ge", "Ge", "Pt", "Pt", "Ge", "Pt", "Ge", "Ge", "Pt", "Ge", "Ge", "Ge", "Ge", "Ge", "Ge", "Ge", "Ge", "Ge", "Ge", "Ge", "Ge", "Ge", "Ge", "Ge", "Ge", "Ge", "Ge", "Ge", "Ge", "Ge", "Ge", "Ge", "Ge", "Ge", "Ge", "Ge", "Ge", "Ge", "Ge", "Ge", "Ge", "Ge", "Ge", "Ge", "Ge", "Ge", "Ge", "Ge", "Ge", "Ge", "Ge", "Ge", "Ge", "Ge", "Ge", "Ge", "Ge", "Ge", "Ge", "Ge", "Ge", "Ge", "Ge", "Ge", "Ge", "Ge", "Ge", "Ge", "Ge", "Pt", "Ge", "Pt", "Ge", "Pt", "Pt", "Ge", "Ge", "Ge", "Pt", "Pt", "Pt", "Ta", "Ta", "Ta", "Pt", "Pt", "Pt", "Pt", "Pt", "Pt", "Ta", "Ta", "Ta", "Pt", "Pt", "Pt", "Pt", "Pt", "Pt", "Ta", "Ta", "Ta", "Pt", "Pt", "Pt", "Pt", "Pt", "Pt", "Ta", "Ta", "Ta", "Pt", "Pt", "Pt", "Pt", "Pt", "Pt", "Ta", "Ta", "Ta"], "cartesian_positions_angstrom": [[-9.797, 0.862, -14.71], [-6.483, 4.328, -14.534], [-3.135, 0.883, -14.549], [-0.449, 1.615, -14.276], [-3.806, 5.063, -14.326], [-7.122, 1.662, -14.248], [-8.021, -0.797, -13.435], [-1.356, 6.12, -13.376], [-4.711, 2.604, -13.274], [-5.396, -0.024, -12.866], [-2.014, 3.508, -12.901], [-8.783, 3.723, -12.635], [-9.671, 1.072, -11.934], [-7.291, 1.933, -11.74], [-3.858, 5.084, -11.778], [-6.163, 4.175, -11.459], [-2.844, 0.328, -11.413], [-9.649, -1.255, -11.132], [-7.261, -0.342, -10.849], [-0.527, 6.686, -10.797], [-2.692, 2.736, -10.703], [-5.017, 1.787, -10.584], [-5.975, 3.608, -8.915], [-3.939, 0.111, -8.852], [-8.023, -0.02, -8.556], [-2.056, 3.48, -8.464], [-10.059, 3.47, -8.44], [-5.994, 1.229, -7.902], [-4.059, 4.738, -7.845], [-7.982, -2.355, -7.808], [-10.029, 1.124, -7.775], [-2.044, 1.158, -7.712], [-8.027, -2.317, -5.325], [-4.013, 4.634, -5.325], [-6.02, 1.158, -5.325], [0.0, 4.634, -5.325], [-2.007, 1.158, -5.325], [-6.02, -1.158, -4.506], [-2.007, 5.793, -4.506], [-4.013, 2.317, -4.506], [-8.027, 2.317, -4.506], [0.0, 2.317, -4.506], [-6.02, -1.158, -2.048], [-2.007, 5.793, -2.048], [-4.013, 2.317, -2.048], [-8.027, 2.317, -2.048], [0.0, 2.317, -2.048], [-4.013, 0.0, -1.229], [0.0, 6.951, -1.229], [-2.007, 3.476, -1.229], [-6.02, 3.476, -1.229], [-8.027, 0.0, -1.229], [-4.013, 0.0, 1.229], [0.0, 6.951, 1.229], [-2.007, 3.476, 1.229], [-6.02, 3.476, 1.229], [-8.027, 0.0, 1.229], [-2.007, 1.158, 2.048], [-8.027, -2.317, 2.048], [0.0, 4.634, 2.048], [-4.013, 4.634, 2.048], [-6.02, 1.158, 2.048], [-2.007, 1.158, 4.506], [-8.027, -2.317, 4.506], [0.0, 4.634, 4.506], [-4.013, 4.634, 4.506], [-6.02, 1.158, 4.506], [0.0, 2.317, 5.325], [-6.02, -1.158, 5.325], [-8.027, 2.317, 5.325], [-2.007, 5.793, 5.325], [-4.013, 2.317, 5.325], [-6.038, -1.096, 7.729], [-8.059, 2.281, 7.741], [-3.938, 2.264, 7.847], [-0.009, 2.361, 7.88], [-2.045, 5.719, 7.882], [-6.012, 3.488, 8.295], [-8.003, 0.009, 8.653], [-10.041, -3.489, 8.575], [-4.07, -0.072, 8.744], [-1.988, 3.424, 8.952], [-0.794, 1.16, 10.606], [-6.261, 3.067, 10.63], [-7.125, 0.799, 10.887], [-4.88, -0.257, 11.194], [-1.84, 3.573, 11.48], [-8.539, 3.295, 11.811], [-1.038, 5.899, 11.594], [-4.07, 2.727, 11.636], [-8.036, -1.262, 11.639], [-5.94, -2.374, 12.626], [-2.863, 0.743, 12.62], [-9.479, 0.777, 12.75], [-0.211, 1.631, 13.228], [-3.459, 5.177, 13.234], [-6.896, 1.677, 13.369], [-4.488, 2.633, 14.125], [-7.788, -0.822, 14.197], [-1.064, 6.179, 14.144], [-5.147, -0.077, 14.548], [-1.77, 3.412, 14.436], [-8.448, 3.424, 14.614], [-6.02, 4.384, 15.48], [-9.388, 0.91, 15.478], [-2.693, 0.909, 15.453], [-3.461, 5.182, 15.916], [-6.845, 1.721, 16.057], [-0.152, 1.766, 15.963], [-7.694, -0.83, 16.95], [-0.992, 6.128, 16.916], [-4.304, 2.648, 16.908], [-5.104, 0.003, 17.42], [-8.453, 3.475, 17.444], [-1.76, 3.466, 17.408], [-5.992, 4.437, 18.249], [-9.363, 0.968, 18.284], [-2.666, 0.961, 18.288], [-6.691, 1.744, 18.853], [-0.004, 1.736, 18.779], [-3.336, 5.216, 18.746], [-7.59, -0.773, 19.641], [-0.915, 6.176, 19.64], [-4.248, 2.692, 19.638], [-5.018, 0.034, 20.135], [-8.373, 3.529, 20.147], [-1.705, 3.518, 20.108], [-9.244, 0.972, 21.094], [-2.549, 0.951, 21.136], [-5.827, 4.413, 21.057], [-6.677, 1.797, 21.621], [0.013, 1.764, 21.551], [-3.299, 5.263, 21.58]]}}, {"contact_face": "(110)", "contact_strains_percent": [2.4, -1.9], "area_angstrom2": 69.7, "formula": "Ge70Pt39Ta15", "electron_barrier_eV": 0.61, "hole_barrier_eV": 0.04, "interface_energy_J_per_m2": 0.73, "rough_electron_barriers_at_the_semiconductors_upper_and_lower_faces_from_the_field_in_its_middle_eV": [0.44, 0.79], "depth_of_the_deepest_atom_whose_bonding_differs_from_the_bulks_angstrom": 4.1, "k_mesh": [4, 4, 1], "largest_force_eV_per_angstrom": 0.114, "relaxation_settled": true, "thickest_mixed_layer_angstrom": 1.1, "contact_atoms": 54, "contact_atoms_over_3.6_angstrom_from_the_semiconductors": 27, "structure_from_the_learned_potential": {"lattice_angstrom": [[0.0, 6.951, 0.0], [-10.033, -3.476, 0.0], [-1.978, 1.123, 35.092]], "species": ["Ta", "Ta", "Ta", "Pt", "Pt", "Pt", "Pt", "Pt", "Pt", "Ta", "Ta", "Ta", "Pt", "Pt", "Pt", "Pt", "Pt", "Pt", "Ge", "Ge", "Ge", "Ge", "Pt", "Ge", "Ge", "Ge", "Ge", "Ge", "Ge", "Ge", "Ge", "Ge", "Ge", "Ge", "Ge", "Ge", "Ge", "Ge", "Ge", "Ge", "Ge", "Ge", "Ge", "Ge", "Ge", "Ge", "Ge", "Ge", "Ge", "Ge", "Ge", "Ge", "Ge", "Ge", "Ge", "Ge", "Ge", "Ge", "Ge", "Ge", "Ge", "Ge", "Ge", "Ge", "Ge", "Ge", "Ge", "Ge", "Ge", "Ge", "Ge", "Ge", "Ge", "Ge", "Ge", "Ge", "Ge", "Ge", "Ge", "Ge", "Ge", "Ge", "Ge", "Ge", "Ge", "Ge", "Pt", "Pt", "Ge", "Pt", "Pt", "Pt", "Ge", "Ge", "Pt", "Pt", "Pt", "Ta", "Ta", "Ta", "Pt", "Pt", "Pt", "Pt", "Pt", "Pt", "Ta", "Ta", "Ta", "Pt", "Pt", "Pt", "Pt", "Pt", "Pt", "Ta", "Ta", "Ta", "Pt", "Pt", "Pt", "Pt", "Pt", "Pt"], "cartesian_positions_angstrom": [[-5.594, 2.787, -15.726], [-8.942, -0.689, -15.735], [-2.263, -0.686, -15.731], [-1.502, 1.981, -15.275], [-8.166, 1.99, -15.235], [-4.808, -1.508, -15.146], [-0.628, 4.507, -14.379], [-7.314, -2.446, -14.256], [-3.922, 1.024, -14.213], [-9.882, -3.271, -13.885], [-6.53, 0.239, -13.864], [-3.178, 3.669, -13.83], [-5.656, 2.634, -12.918], [-2.283, 6.114, -12.888], [-8.985, -0.79, -12.865], [-1.508, 1.852, -12.464], [-5.377, -1.579, -12.252], [-8.287, 1.96, -12.23], [-0.525, 4.433, -11.886], [-3.795, 1.805, -11.576], [-9.422, -2.814, -11.175], [-7.262, -0.233, -11.164], [-2.784, 4.041, -11.057], [-6.812, 3.691, -10.998], [-3.738, -0.574, -10.809], [-9.999, -3.405, -8.749], [-2.067, 3.504, -8.751], [-7.951, -0.059, -8.704], [-6.065, 3.46, -8.613], [-3.978, -0.053, -8.439], [-10.028, 1.166, -7.922], [-1.962, 1.204, -7.818], [-6.02, 1.148, -7.792], [-4.025, 4.57, -7.738], [-8.034, -2.331, -7.742], [-8.027, -2.317, -5.325], [-4.013, 4.634, -5.325], [-6.02, 1.158, -5.325], [0.0, 4.634, -5.325], [-2.007, 1.158, -5.325], [-6.02, -1.158, -4.506], [-2.007, 5.793, -4.506], [-4.013, 2.317, -4.506], [-8.027, 2.317, -4.506], [0.0, 2.317, -4.506], [-6.02, -1.158, -2.048], [-2.007, 5.793, -2.048], [-4.013, 2.317, -2.048], [-8.027, 2.317, -2.048], [0.0, 2.317, -2.048], [-4.013, 0.0, -1.229], [0.0, 6.951, -1.229], [-2.007, 3.476, -1.229], [-6.02, 3.476, -1.229], [-8.027, 0.0, -1.229], [-4.013, 0.0, 1.229], [0.0, 6.951, 1.229], [-2.007, 3.476, 1.229], [-6.02, 3.476, 1.229], [-8.027, 0.0, 1.229], [-2.007, 1.158, 2.048], [-8.027, -2.317, 2.048], [0.0, 4.634, 2.048], [-4.013, 4.634, 2.048], [-6.02, 1.158, 2.048], [-2.007, 1.158, 4.506], [-8.027, -2.317, 4.506], [0.0, 4.634, 4.506], [-4.013, 4.634, 4.506], [-6.02, 1.158, 4.506], [0.0, 2.317, 5.325], [-6.02, -1.158, 5.325], [-8.027, 2.317, 5.325], [-2.007, 5.793, 5.325], [-4.013, 2.317, 5.325], [-6.07, -1.073, 7.714], [-4.08, 2.262, 7.738], [-2.048, 5.803, 7.833], [-8.229, 2.352, 7.827], [-9.978, -1.056, 7.884], [-6.061, 3.48, 8.478], [-4.036, -0.026, 8.712], [-2.226, 3.48, 8.739], [-0.148, 0.068, 8.8], [-7.915, 0.001, 8.915], [-4.915, 4.828, 10.26], [-7.445, 2.118, 10.269], [-0.871, 2.2, 10.35], [-4.087, 0.812, 11.23], [-6.561, -0.393, 11.284], [-9.948, 3.217, 11.247], [-3.224, 3.364, 11.335], [-7.537, 4.248, 11.453], [-0.755, 4.376, 11.459], [-2.474, 5.977, 12.38], [-5.691, 2.325, 12.456], [-9.085, -1.079, 12.51], [-8.302, 1.531, 12.87], [-1.667, 1.555, 12.875], [-4.972, 5.028, 12.989], [-7.387, 3.962, 13.932], [-0.741, 4.016, 13.929], [-4.076, 0.523, 13.954], [-0.078, 6.76, 14.143], [-6.783, -0.214, 14.212], [-3.432, 3.257, 14.213], [-5.824, 2.242, 15.234], [-2.469, 5.749, 15.192], [-9.168, -1.222, 15.236], [-8.424, 1.484, 15.605], [-5.065, 4.939, 15.653], [-1.704, 1.462, 15.606], [-4.158, 0.51, 16.693], [-0.798, 3.957, 16.688], [-7.507, 3.969, 16.691], [-6.758, -0.284, 17.129], [-3.404, 3.19, 17.1], [-0.06, 6.654, 17.11], [-5.812, 2.186, 18.053], [-2.458, 5.662, 17.967], [-9.142, -1.3, 18.056], [-5.171, 4.927, 18.462], [-1.817, 1.44, 18.441], [-8.496, 1.428, 18.468]]}, "structure_relaxed_in_r2scan": {"lattice_angstrom": [[0.0, 6.951, 0.0], [-10.033, -3.476, 0.0], [-1.97, 1.215, 35.036]], "species": ["Ta", "Ta", "Ta", "Pt", "Pt", "Pt", "Pt", "Pt", "Pt", "Ta", "Ta", "Ta", "Pt", "Pt", "Pt", "Pt", "Pt", "Pt", "Ge", "Ge", "Ge", "Ge", "Pt", "Ge", "Ge", "Ge", "Ge", "Ge", "Ge", "Ge", "Ge", "Ge", "Ge", "Ge", "Ge", "Ge", "Ge", "Ge", "Ge", "Ge", "Ge", "Ge", "Ge", "Ge", "Ge", "Ge", "Ge", "Ge", "Ge", "Ge", "Ge", "Ge", "Ge", "Ge", "Ge", "Ge", "Ge", "Ge", "Ge", "Ge", "Ge", "Ge", "Ge", "Ge", "Ge", "Ge", "Ge", "Ge", "Ge", "Ge", "Ge", "Ge", "Ge", "Ge", "Ge", "Ge", "Ge", "Ge", "Ge", "Ge", "Ge", "Ge", "Ge", "Ge", "Ge", "Ge", "Pt", "Pt", "Ge", "Pt", "Pt", "Pt", "Ge", "Ge", "Pt", "Pt", "Pt", "Ta", "Ta", "Ta", "Pt", "Pt", "Pt", "Pt", "Pt", "Pt", "Ta", "Ta", "Ta", "Pt", "Pt", "Pt", "Pt", "Pt", "Pt", "Ta", "Ta", "Ta", "Pt", "Pt", "Pt", "Pt", "Pt", "Pt"], "cartesian_positions_angstrom": [[-5.662, 2.787, -15.729], [-8.988, -0.699, -15.734], [-2.322, -0.689, -15.749], [-1.503, 1.921, -15.154], [-8.186, 1.931, -15.122], [-4.813, -1.563, -15.025], [-0.729, 4.532, -14.455], [-7.408, -2.416, -14.347], [-4.031, 1.08, -14.338], [-9.916, -3.307, -13.775], [-6.554, 0.204, -13.743], [-3.2, 3.633, -13.757], [-5.75, 2.636, -12.948], [-2.402, 6.134, -12.95], [-9.063, -0.76, -12.916], [-1.547, 1.806, -12.378], [-5.389, -1.62, -12.209], [-8.312, 1.925, -12.103], [-0.581, 4.489, -11.94], [-3.874, 1.873, -11.566], [-9.447, -2.814, -11.107], [-7.374, -0.39, -11.092], [-2.808, 4.1, -11.041], [-6.852, 3.685, -10.937], [-3.777, -0.518, -10.804], [-10.014, -3.388, -8.694], [-2.072, 3.547, -8.743], [-7.964, -0.051, -8.653], [-6.074, 3.484, -8.578], [-3.983, -0.0, -8.43], [-10.038, 1.176, -7.918], [-1.97, 1.242, -7.821], [-6.029, 1.162, -7.788], [-4.034, 4.609, -7.744], [-8.04, -2.325, -7.725], [-8.027, -2.317, -5.325], [-4.013, 4.634, -5.325], [-6.02, 1.158, -5.325], [0.0, 4.634, -5.325], [-2.007, 1.158, -5.325], [-6.02, -1.158, -4.506], [-2.007, 5.793, -4.506], [-4.013, 2.317, -4.506], [-8.027, 2.317, -4.506], [0.0, 2.317, -4.506], [-6.02, -1.158, -2.048], [-2.007, 5.793, -2.048], [-4.013, 2.317, -2.048], [-8.027, 2.317, -2.048], [0.0, 2.317, -2.048], [-4.013, 0.0, -1.229], [0.0, 6.951, -1.229], [-2.007, 3.476, -1.229], [-6.02, 3.476, -1.229], [-8.027, 0.0, -1.229], [-4.013, 0.0, 1.229], [0.0, 6.951, 1.229], [-2.007, 3.476, 1.229], [-6.02, 3.476, 1.229], [-8.027, 0.0, 1.229], [-2.007, 1.158, 2.048], [-8.027, -2.317, 2.048], [0.0, 4.634, 2.048], [-4.013, 4.634, 2.048], [-6.02, 1.158, 2.048], [-2.007, 1.158, 4.506], [-8.027, -2.317, 4.506], [0.0, 4.634, 4.506], [-4.013, 4.634, 4.506], [-6.02, 1.158, 4.506], [0.0, 2.317, 5.325], [-6.02, -1.158, 5.325], [-8.027, 2.317, 5.325], [-2.007, 5.793, 5.325], [-4.013, 2.317, 5.325], [-6.031, -1.111, 7.717], [-4.078, 2.25, 7.749], [-2.009, 5.818, 7.843], [-8.187, 2.351, 7.799], [-9.94, -1.074, 7.856], [-6.06, 3.456, 8.498], [-4.015, -0.039, 8.732], [-2.135, 3.464, 8.629], [-0.085, 0.078, 8.783], [-7.892, -0.006, 8.791], [-4.913, 4.738, 10.316], [-7.58, 1.927, 10.296], [-0.976, 2.168, 10.328], [-4.101, 0.788, 11.226], [-6.499, -0.446, 11.423], [-9.957, 3.254, 11.281], [-3.223, 3.33, 11.465], [-7.529, 4.198, 11.37], [-0.702, 4.365, 11.37], [-2.408, 5.933, 12.367], [-5.748, 2.351, 12.396], [-9.077, -1.085, 12.452], [-8.288, 1.485, 12.897], [-1.646, 1.522, 12.883], [-4.953, 4.977, 13.042], [-7.414, 3.986, 13.866], [-0.765, 4.008, 13.849], [-4.092, 0.525, 13.848], [-0.047, 6.717, 14.178], [-6.742, -0.246, 14.298], [-3.377, 3.223, 14.3], [-5.844, 2.266, 15.153], [-2.481, 5.775, 15.124], [-9.183, -1.196, 15.155], [-8.398, 1.461, 15.67], [-5.028, 4.911, 15.713], [-1.654, 1.434, 15.674], [-4.205, 0.575, 16.571], [-0.854, 4.021, 16.586], [-7.563, 4.019, 16.598], [-6.755, -0.291, 17.158], [-3.401, 3.187, 17.14], [-0.057, 6.647, 17.143], [-5.884, 2.245, 17.906], [-2.519, 5.741, 17.843], [-9.212, -1.227, 17.9], [-5.177, 4.927, 18.507], [-1.808, 1.45, 18.499], [-8.501, 1.429, 18.542]]}}], "notes_on_the_results": {"notes": ["at hole barriers under 0.02 eV the Fermi level is inside r²SCAN's own valence band, whose holes may hold the barrier up", "in 1 of its 3 cells the two crystals have mixed, so the interface isn't abrupt: the barrier there is that of the mixed layer found, and not of the contact's own crystal and face, and the interface energy includes the heat of that reaction, as far as this thin cell and short search let it go", "the search could add or remove atoms at the chemical potentials given, as if from a reservoir, and the interface energy includes what that gained; had the two crystals been their only source, with pure elements left over, the same cells would give 1.49 J/m², or less if those elements reacted in turn"]}, "run_times": ["structure search with the learned potential PET-MAD, 4 runs (123 to 142 atoms): 657 to 1,027 s each on 16 vCPUs (AMD EPYC).", "r²SCAN relaxation in our DFT code, 3 runs (124 to 142 atoms): 216 to 470 s each on 16 vCPUs (AMD EPYC).", "r²SCAN single point in our DFT code (142 atoms): 534 s on 60 vCPUs (Intel Xeon).", "r²SCAN single point in our DFT code, 2 runs (124 to 133 atoms): 181 to 283 s each on 16 vCPUs (AMD EPYC)."]}